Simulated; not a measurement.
{"material": "amorphous SiO₂/largely crystalline HfO₂ with an oxide layer of 50% Mg and 50% W", "family": "dipole layers between amorphous silica and largely crystalline hafnia", "design": {"dopant": "Mg", "codopant": "W", "share": 50}, "added_cations_1e14_per_cm2": {"Mg": 3.63, "W": 3.63}, "method": "Learned potentials made this structure. NEP89 quenched the two films, and PET-MAD relaxed them, and then, with every mass set to 25 u, melted the middle of the stack at 5000 K, held it at 3200 K for 4.5 ps, cooled it to 1400 K in 9 ps and then to 100 K, and relaxed it. r²SCAN at 500 eV (PAW, Γ point, dipole correction) then relaxed it for up to 12 steps, towards 0.12 eV/Å. Atoms tagged 0 stayed where the potentials put them, and those tagged 2 moved as one body. The undoped stacks' and crystalline oxides' values were calculated beforehand in the DFT code, with the same PAW files. A threshold shift is the vacuum step of a blank, which is the same stack with a layer of HfO₂, less this stack's.", "check_against_measurements": "This method missed its check: for six elements, differences between mean shifts were 0.32 V off, where 0.25 was allowed and predicting no change gives 0.44. That supports a large change's direction, and not its size. The other quantities are unchecked. No measured shift was compared for W.", "limits": "There is no silicon channel, gate metal or fixed charge, and the layer was put at the interface by hand. The potentials have no explicit long-range electrostatics. PET-MAD's energies favour large dipoles more than r²SCAN's do, so it probably exaggerates differences between layers. The slab's free faces can set its gap. The melt's height is fixed by an assumed volume for each oxide, which the added thickness mostly repeats.", "note": "This is one small glass. Its step scatters from glass to glass by 0.6 to 1.2 V, depending on the layer, so only the mean of many is a prediction. A state's shares are as the DFT code divides it among the atoms, and another division would give other shares.", "zero_of_the_shifts": "The blank only adds HfO₂ to HfO₂, which should shift nothing, yet its vacuum step lies 0.26 ± 0.05 V from that of the stack with no layer, for an unknown cause. So the zero of these shifts is unsure by about that much, and those from the blank were mostly more negative than the measured ones. This layer's mean shift is negative from the blank and positive from the stack with no layer, so the calculation doesn't show which way it moves a threshold.", "threshold_shift_of_all_cells_V": {"mean": -0.218, "standard_error": 0.084, "cells": 128, "mean_from_the_stack_with_no_layer": 0.047}, "r2SCAN": {"vacuum_step_hafnia_less_silica_eV": -1.564, "slab_gap_eV": 2.248, "highest_filled_state_shares": {"Si": 0.04, "O": 0.94, "Hf": 0.0, "Mg": 0.02, "W": 0.0}, "lowest_empty_state_shares": {"Si": 0.0, "O": 0.37, "Hf": 0.07, "Mg": 0.0, "W": 0.56}, "threshold_shift_V": 0.297, "largest_force_left_eV_per_angstrom": 0.084, "dopants": {"Mg": {"effective_coordination_number": 4.38, "oxygen_bond_angstrom": 2.035, "share_of_its_oxygens_on_Si": 0.35, "share_of_its_oxygens_on_Hf": 0.41}, "W": {"effective_coordination_number": 4.53, "oxygen_bond_angstrom": 1.836, "share_of_its_oxygens_on_Si": 0.16, "share_of_its_oxygens_on_Hf": 0.53}}, "Si_O_Si_bridges": 43, "oxygens_on_one_Si": 10, "O_O_bonds": 0}, "structure_from_the_learned_potentials": {"cell_angstrom": [10.5, 10.5, 29.0], "elements": "Si O Si O O O O O O Si O O Si O O O Si O O O Si O O O Si O O O O O Si O Si Si Si Si Si Si O O O O O Si Si O O O Si O O Si O Si Si O O Si O Si O O O O Si O O O O O Si O O O O Hf O O O O Hf O O Hf O Hf Hf O O O O O Hf O Hf O Hf O Hf Hf Hf O Hf O Hf O Hf O Hf O O Hf O O Hf O Hf O O O O O O Hf Hf Hf Hf O O O O Hf O O O O O O O O O Hf O O O Mg O O O O O W O Mg O W Mg Mg O O O O W O O W O O", "tags": "110101100111101110000000111110101111000111001001001010011001101110010001122221121222121211112112111212122211222112112211121112211222222211112212111111111111111111111111", "positions_angstrom": [[0.214, 6.147, 12.385], [4.093, 2.43, 16.253], [9.562, 9.841, 6.299], [7.221, 8.096, 12.943], [8.583, 8.67, 5.691], [1.083, 7.32, 13.377], [1.234, 1.037, 10.832], [3.155, 3.699, 7.855], [9.185, 4.072, 5.595], [2.978, 5.877, 11.219], [2.208, 9.303, 10.01], [10.282, 9.577, 11.598], [6.567, 8.386, 9.381], [2.905, 9.26, 7.587], [4.928, 8.664, 9.24], [5.53, 2.993, 9.626], [3.527, 9.567, 9.045], [1.441, 1.63, 7.29], [7.373, 2.01, 5.774], [2.531, 6.176, 7.304], [7.741, 3.559, 6.226], [5.068, 5.57, 7.584], [2.299, 7.861, 5.364], [6.284, 1.317, 8.046], [1.306, 10.003, 11.18], [1.382, 3.172, 9.612], [7.271, 9.733, 9.934], [3.829, 5.106, 12.285], [3.488, 2.409, 11.086], [8.574, 0.166, 7.316], [4.258, 9.651, 14.679], [7.752, 3.458, 7.881], [2.484, 8.142, 12.886], [6.923, 2.527, 8.924], [4.653, 1.728, 10.244], [7.249, 0.541, 10.878], [7.122, 0.737, 6.789], [2.515, 6.272, 5.687], [0.587, 4.054, 7.31], [2.099, 9.68, 12.586], [3.947, 0.635, 9.249], [3.439, 5.63, 9.689], [2.121, 0.061, 5.386], [1.067, 1.28, 5.721], [7.676, 6.862, 11.892], [4.037, 5.784, 5.21], [10.129, 0.573, 5.387], [3.148, 7.468, 11.61], [3.575, 5.255, 8.139], [0.416, 9.106, 6.811], [7.864, 1.838, 10.064], [7.108, 8.424, 6.39], [10.231, 4.923, 13.302], [5.492, 5.781, 6.024], [1.964, 9.177, 6.261], [3.281, 10.031, 15.902], [3.638, 8.31, 14.016], [1.657, 3.068, 8.026], [7.347, 8.009, 7.95], [1.875, 2.493, 11.004], [6.949, 7.208, 10.468], [6.373, 9.893, 6.231], [10.207, 1.134, 13.336], [1.314, 5.754, 11.279], [9.446, 10.285, 12.871], [0.985, 2.749, 5.012], [1.237, 5.369, 5.139], [5.693, 0.912, 11.2], [6.233, 7.219, 5.758], [6.572, 4.59, 5.698], [0.334, 4.105, 5.709], [4.423, 0.651, 13.93], [1.015, 4.292, 15.732], [2.348, 8.18, 22.167], [0.585, 3.247, 23.982], [4.097, 7.067, 22.454], [5.842, 5.66, 21.968], [0.646, 1.461, 20.371], [5.519, 9.168, 18.198], [7.601, 0.44, 23.919], [7.452, 7.949, 18.521], [4.093, 3.251, 23.981], [0.591, 0.438, 23.925], [4.09, 1.816, 22.456], [2.422, 1.191, 18.257], [0.597, 7.064, 22.461], [9.906, 3.28, 16.941], [7.588, 3.25, 23.978], [9.148, 3.336, 14.978], [0.382, 9.272, 16.688], [0.458, 6.888, 20.138], [7.713, 9.68, 19.493], [9.339, 4.4, 23.556], [5.638, 3.918, 18.201], [5.719, 5.24, 19.876], [2.335, 0.404, 21.971], [9.396, 0.582, 19.838], [4.122, 9.417, 20.184], [0.319, 2.875, 14.004], [2.339, 4.399, 23.556], [5.801, 0.13, 19.892], [5.84, 2.931, 22.161], [1.64, 0.284, 16.65], [4.089, 5.691, 23.922], [0.587, 1.813, 22.454], [4.103, 8.499, 23.982], [9.358, 5.613, 19.804], [9.16, 1.707, 18.141], [5.842, 4.401, 23.55], [7.596, 8.5, 23.98], [5.847, 8.184, 22.159], [0.584, 7.922, 18.354], [4.055, 1.429, 20.246], [9.34, 5.66, 21.975], [3.998, 2.831, 18.639], [9.214, 7.053, 18.219], [9.35, 9.652, 23.552], [9.35, 8.181, 22.167], [5.837, 1.314, 18.263], [5.635, 3.528, 14.067], [7.628, 6.883, 20.29], [0.601, 8.496, 23.988], [3.49, 5.448, 15.244], [7.32, 2.852, 18.544], [2.273, 0.077, 19.931], [7.592, 1.816, 22.45], [5.85, 9.649, 23.551], [10.306, 4.4, 18.577], [0.28, 9.659, 19.408], [5.844, 0.407, 21.968], [7.588, 5.692, 23.928], [7.596, 7.067, 22.455], [4.093, 0.44, 23.924], [2.338, 2.928, 22.17], [9.345, 0.406, 21.964], [2.333, 5.655, 21.972], [0.735, 1.8, 15.831], [7.53, 1.573, 20.314], [7.59, 4.321, 19.918], [2.717, 4.224, 17.811], [0.591, 5.688, 23.933], [2.348, 9.649, 23.556], [8.096, 3.947, 17.156], [9.339, 2.934, 22.162], [4.18, 6.854, 20.27], [10.455, 8.017, 15.131], [3.402, 6.794, 17.646], [6.208, 6.662, 14.967], [7.158, 5.541, 12.673], [8.793, 6.82, 14.974], [1.433, 3.133, 12.385], [4.172, 7.915, 18.805], [4.172, 4.067, 20.163], [8.428, 4.941, 14.138], [1.089, 6.811, 16.618], [2.289, 5.362, 16.482], [5.22, 5.382, 13.523], [6.396, 10.319, 16.763], [6.618, 1.434, 15.651], [5.816, 6.758, 18.426], [2.476, 8.876, 18.563], [7.675, 8.73, 16.562], [5.163, 2.069, 14.908], [9.329, 6.825, 11.804], [5.774, 9.329, 15.116], [7.37, 7.952, 14.816], [9.219, 9.276, 14.138], [8.014, 0.27, 12.256]]}, "structure_after_r2SCAN": {"cell_angstrom": [10.5, 10.5, 29.0], "elements": "Si O Si O O O O O O Si O O Si O O O Si O O O Si O O O Si O O O O O Si O Si Si Si Si Si Si O O O O O Si Si O O O Si O O Si O Si Si O O Si O Si O O O O Si O O O O O Si O O O O Hf O O O O Hf O O Hf O Hf Hf O O O O O Hf O Hf O Hf O Hf Hf Hf O Hf O Hf O Hf O Hf O O Hf O O Hf O Hf O O O O O O Hf Hf Hf Hf O O O O Hf O O O O O O O O O Hf O O O Mg O O O O O W O Mg O W Mg Mg O O O O W O O W O O", "tags": "110101100111101110000000111110101111000111001001001010011001101110010001122221121222121211112112111212122211222112112211121112211222222211112212111111111111111111111111", "positions_angstrom": [[0.208, 6.094, 12.315], [4.149, 2.39, 16.131], [9.562, 9.841, 6.299], [7.232, 8.039, 12.843], [8.583, 8.67, 5.691], [1.079, 7.264, 13.314], [1.23, 1.003, 10.806], [3.155, 3.699, 7.855], [9.185, 4.072, 5.595], [2.973, 5.843, 11.2], [2.226, 9.275, 10.004], [10.272, 9.525, 11.541], [6.563, 8.368, 9.365], [2.905, 9.26, 7.587], [4.929, 8.65, 9.226], [5.537, 2.984, 9.629], [3.536, 9.555, 9.036], [1.441, 1.63, 7.29], [7.373, 2.01, 5.774], [2.531, 6.176, 7.304], [7.741, 3.559, 6.226], [5.068, 5.57, 7.584], [2.299, 7.861, 5.364], [6.284, 1.317, 8.046], [1.297, 9.968, 11.15], [1.381, 3.154, 9.609], [7.274, 9.701, 9.937], [3.776, 5.049, 12.286], [3.493, 2.362, 11.075], [8.574, 0.166, 7.316], [4.302, 9.622, 14.578], [7.752, 3.458, 7.881], [2.478, 8.099, 12.846], [6.928, 2.524, 8.923], [4.666, 1.708, 10.227], [7.256, 0.521, 10.861], [7.122, 0.737, 6.789], [2.515, 6.272, 5.687], [0.587, 4.054, 7.31], [2.077, 9.638, 12.565], [3.958, 0.62, 9.23], [3.47, 5.618, 9.685], [2.121, 0.061, 5.386], [1.067, 1.28, 5.721], [7.679, 6.798, 11.809], [4.037, 5.784, 5.21], [10.129, 0.573, 5.387], [3.162, 7.432, 11.581], [3.575, 5.255, 8.139], [0.416, 9.106, 6.811], [7.873, 1.819, 10.052], [7.108, 8.424, 6.39], [10.229, 4.866, 13.223], [5.492, 5.781, 6.024], [1.964, 9.177, 6.261], [3.358, 10.03, 15.818], [3.635, 8.28, 13.97], [1.657, 3.068, 8.026], [7.347, 8.009, 7.95], [1.885, 2.452, 10.978], [6.939, 7.153, 10.403], [6.373, 9.893, 6.231], [10.254, 1.04, 13.293], [1.314, 5.729, 11.208], [9.449, 10.226, 12.823], [0.985, 2.749, 5.012], [1.237, 5.369, 5.139], [5.702, 0.891, 11.184], [6.233, 7.219, 5.758], [6.572, 4.59, 5.698], [0.334, 4.105, 5.709], [4.472, 0.608, 13.813], [1.075, 4.196, 15.604], [2.384, 8.065, 22.042], [0.621, 3.132, 23.857], [4.133, 6.951, 22.329], [5.878, 5.545, 21.843], [0.677, 1.357, 20.248], [5.549, 9.083, 18.083], [7.637, 0.325, 23.794], [7.494, 7.861, 18.395], [4.129, 3.136, 23.855], [0.627, 0.323, 23.8], [4.126, 1.7, 22.33], [2.457, 1.129, 18.147], [0.633, 6.949, 22.335], [9.944, 3.207, 16.849], [7.625, 3.134, 23.853], [9.164, 3.263, 14.894], [0.453, 9.176, 16.562], [0.503, 6.803, 20.028], [7.752, 9.588, 19.363], [9.375, 4.284, 23.43], [5.676, 3.838, 18.083], [5.762, 5.148, 19.744], [2.371, 0.288, 21.845], [9.427, 0.485, 19.711], [4.167, 9.303, 20.082], [0.336, 2.808, 13.939], [2.375, 4.283, 23.43], [5.836, 0.046, 19.766], [5.877, 2.816, 22.035], [1.679, 0.21, 16.55], [4.125, 5.575, 23.796], [0.623, 1.698, 22.328], [4.139, 8.384, 23.857], [9.399, 5.538, 19.681], [9.196, 1.633, 18.03], [5.878, 4.285, 23.424], [7.632, 8.384, 23.855], [5.883, 8.068, 22.034], [0.655, 7.822, 18.234], [4.09, 1.324, 20.125], [9.376, 5.544, 21.849], [4.023, 2.757, 18.516], [9.266, 6.981, 18.112], [9.386, 9.536, 23.426], [9.386, 8.066, 22.042], [5.877, 1.22, 18.138], [5.714, 3.487, 13.971], [7.651, 6.783, 20.162], [0.638, 8.381, 23.862], [3.535, 5.393, 15.154], [7.354, 2.771, 18.423], [2.305, 0.005, 19.806], [7.628, 1.7, 22.324], [5.886, 9.533, 23.425], [10.366, 4.336, 18.467], [0.299, 9.574, 19.247], [5.88, 0.292, 21.843], [7.624, 5.577, 23.802], [7.633, 6.951, 22.329], [4.129, 0.325, 23.798], [2.374, 2.812, 22.045], [9.381, 0.291, 21.839], [2.369, 5.54, 21.847], [0.778, 1.73, 15.754], [7.556, 1.474, 20.19], [7.637, 4.232, 19.798], [2.744, 4.149, 17.712], [0.627, 5.573, 23.807], [2.384, 9.534, 23.43], [8.141, 3.895, 17.064], [9.375, 2.818, 22.037], [4.218, 6.753, 20.153], [10.457, 7.926, 15.044], [3.38, 6.722, 17.564], [6.206, 6.619, 14.872], [7.159, 5.479, 12.581], [8.794, 6.737, 14.88], [1.464, 3.102, 12.357], [4.209, 7.835, 18.705], [4.22, 3.967, 20.045], [8.422, 4.854, 14.039], [1.086, 6.702, 16.486], [2.321, 5.284, 16.376], [5.221, 5.335, 13.458], [6.44, 10.252, 16.654], [6.673, 1.38, 15.558], [5.838, 6.68, 18.293], [2.52, 8.831, 18.456], [7.707, 8.66, 16.466], [5.229, 2.022, 14.796], [9.33, 6.772, 11.723], [5.821, 9.282, 14.998], [7.391, 7.891, 14.708], [9.206, 9.197, 14.069], [8.021, 0.254, 12.239]]}, "run_times": ["melt and quench of 2 cells with the learned potential PET-MAD, 64 runs (168 atoms): 2,163 to 6,279 s each on 4 vCPUs (AMD EPYC, Intel Xeon).", "r²SCAN relaxation, 128 runs (168 atoms): 108 to 1,215 s each on 16 vCPUs (AMD EPYC, Intel Xeon).", "HSE06 single point, 4 runs (168 atoms): 489 to 774 s each on 16 vCPUs (AMD EPYC)."]}